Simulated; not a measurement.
{"formula": "ScRhPdGa", "space_group": "I-4m2", "property": "Bader charges", "method": {"name": "r²SCAN, with Bader's analysis of the density", "program": "our DFT code", "known_error": "In our tests on over 100 crystals, our DFT code's and VASP's mean charges of an element differed by 0.01 e in the median, and by about 0.3 e at most, in perchlorates, where our DFT code's match a calculation with all the electrons."}, "notes": ["A Bader charge is not an oxidation state: in a salt it's usually smaller, and in an alloy it also counts how the atoms share the space.", "Our own script averages the atoms' charges, and gives any maximum of the density on a bond between two like atoms of a non-metal or metalloid to those atoms.", "Electrons between the atoms, as in an electride, count as an atom's unless the density has a maximum there."], "values": {"mean_charges_e": {"Sc": 1.59, "Rh": -0.97, "Pd": -0.84, "Ga": 0.22}, "mean_basin_volumes_Å3": {"Sc": 9.6, "Rh": 19.3, "Pd": 18.5, "Ga": 13.8}}, "structure": {"cell": {"a": 4.189, "c": 6.98}, "sites": [["Sc", "2a", 0, 0, 0], ["Rh", "2c", 0, 0.5, 0.25], ["Pd", "2d", 0, 0.5, 0.75], ["Ga", "2b", 0, 0, 0.5]], "relaxed_in": "r²SCAN", "starting_structure": "a calculated one from the Alexandria database"}, "ground_state": {"method": "r²SCAN", "program": "our DFT code", "energy_above_hull_meV_per_atom": 30, "magnetic_order": "none"}, "run_times": {"this_property": ["Our DFT code, r²SCAN single point with Bader charges (4 atoms, 3,456 k-points): 25 s on 4 vCPUs (AMD EPYC)."]}}